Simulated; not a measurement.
{"formula": "NaHg2F6", "space_group": "C2/m", "property": "altermagnetism and spin splitting", "method": {"name": "r²SCAN+rVV10", "program": "dft", "known_error": "Its classing of a given order agreed with a second analysis for all 137 antiferromagnets in our tests, so it is as sure as the calculated order and structure."}, "notes": ["These values belong to the calculated collinear order, which may well not be the real one, and another order would have others.", "In the calculated order, spins are opposed in all of the Hg–Hg pairs at 3.63 Å and in none at 3.72 Å. The real crystal's pattern can be another.", "The values leave out spin–orbit coupling.", "The remaining notes are on the crystal's structure and ground state.", "Without a U, r²SCAN+rVV10 can turn an insulating oxide or halide with moments into a metal.", "r²SCAN+rVV10 can give a metal moments that are too large, or that the real one lacks, and can choose the wrong order."], "caution": "The crystal's structure or ground state is in some doubt; see the notes after the results.", "values": {"is_altermagnet": false, "largest_spin_moment_within_a_sphere_μB": 0.11}, "structure": {"cell": {"a": 11.136, "b": 4.344, "c": 7.021, "beta": 122.11}, "sites": [["Na", "2a", 0, 0, 0], ["Hg", "4i", 0.1922, 0, 0.6514], ["F", "4i", 0.0186, 0, 0.3262], ["F", "4i", 0.2822, 0, 0.3591], ["F", "4i", 0.3678, 0, 0.964]], "relaxed_in": "r²SCAN+rVV10", "starting_structure": "a calculated one from the Alexandria database"}, "ground_state": {"method": "r²SCAN+rVV10", "program": "dft", "energy_above_hull_meV_per_atom": 108, "magnetic_order": "antiferromagnetic", "kind_of_order_is_decided_in_this_method": false}, "notes_on_the_results": {"notes": ["It isn't an altermagnet, since a translation takes one spin's atoms to the other's, which makes the two spins' bands the same at every k-point. None of the orders that were searched is one.", "The remaining notes are on the crystal's structure and ground state.", "Another structure of this formula, one from Alexandria in space group Pnnm, lies 15 meV per atom below the crystal.", "The magnetic order is undecided, since the lowest states are too close to rank with confidence."]}}